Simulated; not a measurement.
{"formula": "CaCu2O4", "space_group": "I4_1/a", "property": "Seebeck coefficient against doping and temperature", "of": {"carriers": "holes"}, "method": {"name": "Boltzmann equation at a constant relaxation time, on r²SCAN's bands with spin–orbit coupling", "program": "The DFT code and BoltzTraP2 26.3.1", "known_error": "In our tests on 18 doped crystals with gaps under 1 eV in r²SCAN, it missed 76 measured coefficients by 24 μV/K in the median, and nine in ten by under 100."}, "notes": ["BoltzTraP2 interpolated the bands from 71 k-points that symmetry leaves distinct, and misses further points near the edges by about 1 meV.", "Each mass is that of one parabolic band with as many holes and the same conductivity or Seebeck coefficient. Those are of the holes alone, and count the undoped crystal's own among them.", "The values without an axis are for grains of all orientations side by side.", "While one sign of carrier conducts, the coefficient depends on how the relaxation time changes with energy, and not on its length. The second set of values has scattering in proportion to the density of states, which in doped crystals missed measurements by more, nearly always falling short, and sometimes had the wrong sign.", "Doping only moves the Fermi level in the static crystal's bands, which is crude at 10²¹ per cm³. Phonon drag and polarons are left out, and whether the crystal can be so doped or so heated isn't calculated.", "The remaining notes are on the crystal's structure and ground state.", "In our tests on oxides and fluorides of Cu or Ag that is beyond divalent, the gap in r²SCAN was typically 45 to 65% narrower than HSE06's, which may itself be too wide."], "caution": "Some of these results are doubtful; see the notes after them.", "structure": {"origin_choice": 2, "cell": {"a": 5.706, "c": 9.391}, "sites": [["Ca", "4a", 0, 0.25, 0.125], ["Cu", "8d", 0, 0, 0.5], ["O", "16f", 0.1423, 0.0246, 0.3257]], "relaxed_in": "r²SCAN", "starting_structure": "a calculated one from the Materials Project"}, "values": {"net_doping_per_cm3": [1e+18, 1e+19, 1e+20, 1e+21], "seebeck_coefficient_microvolt_per_K": {"300 K": [804, 606, 407, 207], "600 K": [778, 644, 446, 246], "900 K": [-284, 229, 469, 278]}, "seebeck_coefficient_with_scattering_by_density_of_states_microvolt_per_K": {"300 K": [795, 597, 399, 205], "600 K": [439, 642, 448, 249], "900 K": [-528, -335, 425, 274]}, "seebeck_coefficient_by_axis_microvolt_per_K": {"a": {"300 K": [800, 602, 403, 204], "600 K": [773, 638, 440, 240], "900 K": [-277, 229, 461, 270]}, "c": {"300 K": [820, 622, 424, 222], "600 K": [799, 665, 467, 268], "900 K": [-307, 231, 494, 305]}}, "conductivity_over_relaxation_time_1e18_per_ohm_m_s": {"300 K": [0.0042, 0.042, 0.42, 4.0], "600 K": [0.0032, 0.03, 0.3, 2.9], "900 K": [0.041, 0.039, 0.23, 2.2]}, "conductivity_over_relaxation_time_by_axis_1e18_per_ohm_m_s": {"a": {"300 K": [0.0052, 0.052, 0.51, 4.9], "600 K": [0.0037, 0.036, 0.35, 3.4], "900 K": [0.047, 0.044, 0.27, 2.5]}, "c": {"300 K": [0.0024, 0.024, 0.24, 2.3], "600 K": [0.002, 0.019, 0.19, 1.9], "900 K": [0.03, 0.028, 0.17, 1.6]}}, "undoped_seebeck_coefficient_microvolt_per_K": {"600 K": -452, "900 K": -335}, "undoped_seebeck_coefficient_with_scattering_by_density_of_states_microvolt_per_K": {"600 K": -791, "900 K": -531}, "undoped_seebeck_coefficient_by_axis_microvolt_per_K": {"a": {"600 K": -448, "900 K": -327}, "c": {"600 K": -464, "900 K": -360}}, "undoped_conductivity_over_relaxation_time_1e18_per_ohm_m_s": {"600 K": 0.0013, "900 K": 0.044}, "undoped_conductivity_over_relaxation_time_by_axis_1e18_per_ohm_m_s": {"a": {"600 K": 0.0016, "900 K": 0.05}, "c": {"600 K": 0.00084, "900 K": 0.032}}, "undoped_carriers_of_each_sign_per_cm3": {"600 K": 1e+17, "900 K": 4e+18}, "fermi_level_below_the_valence_band_top_eV": {"300 K": [-0.19, -0.13, -0.07, -0.01], "600 K": [-0.43, -0.31, -0.19, -0.06], "900 K": [-0.56, -0.49, -0.32, -0.13]}, "conductivity_mass_in_electron_masses": {"300 K": [6.7, 6.7, 6.7, 7.0], "600 K": [9.3, 9.3, 9.4, 9.8], "900 K": [12, 12, 12, 13]}, "seebeck_mass_in_electron_masses": {"300 K": [11, 11, 11, 10], "600 K": [7.5, 7.5, 7.4, 7.1], "900 K": [6.3, 6.3, 6.3, 6.2]}, "highest_power_factor_over_relaxation_time_1e10_W_per_m_K2_s": {"300 K": 17, "600 K": 17, "900 K": 17}, "doping_at_that_power_factor_per_cm3": {"300 K": 1e+21, "600 K": 1e+21, "900 K": 1e+21}, "seebeck_coefficient_at_that_power_factor_microvolt_per_K": {"300 K": 207, "600 K": 246, "900 K": 278}, "gap_of_these_bands_eV": 0.97}, "ground_state": {"method": "r²SCAN", "program": "dft", "energy_above_hull_meV_per_atom": 0, "magnetic_order": "none"}, "notes_on_the_results": {"notes": ["The undoped crystal's own electrons and holes change the coefficient by 10 μV/K or more up to 10¹⁸ per cm³ at 600 K and up to 10¹⁹ at 900 K, and the second set's often at heavier doping and lower temperature too. Those values, of which some even have their sign reversed, hang on the gap, and on giving electrons and holes the same relaxation time. r²SCAN usually makes a gap too narrow.", "The holes are so heavy that they may hop rather than move in bands, which the calculation assumes.", "The bands have a gap of 0.97 eV, against a gap of 0.97 eV without spin–orbit coupling.", "Within 0.3 eV of their top, the valence bands have maxima at the zone-boundary point k = (0.5, 0, 0.5) (2 valleys), at the zone-boundary point k = (0.5, 0.5, 0) (2 valleys, 0.14 eV lower) and at Γ (one valley, 0.22 eV lower). Here k is in the reciprocal axes of the conventional cell. Valleys with a barrier of under 15 meV between them count as one.", "The undoped values hang on the gap, and the coefficient above all on the assumption that electrons and holes have the same relaxation time. At 600 K the coefficient can be tens of μV/K off, since the sums count no state over 18 kT from the Fermi level. At 300 K the gap is too wide for the sums to give them.", "The highest power factor is sought among the dopings of 10¹⁷ to 10²¹ per cm³ that give the coefficient the carriers' own sign, and leave the Fermi level within 0.5 eV of the gap. At 300, 600 and 900 K it is still rising at one of those limits.", "The remaining notes are on the crystal's structure and ground state.", "Learned potentials relaxed some other structures of this formula and put them higher, and DFT didn't calculate them, so one may still be lower."]}, "run_times": {"this_property": ["r²SCAN+SOC single point with band energies, 2 runs (14 atoms, 5×5×5 k-mesh): 18 s (bands at 39 k-points) and 23 s (bands at 72 k-points) on 16 vCPUs (AMD EPYC).", "BoltzTraP2, band interpolation and Boltzmann transport (14 atoms, 15 bands, 71 irreducible k-points): 7 s on 4 vCPUs (AMD EPYC).", "BoltzTraP2, band interpolation and search for valleys (14 atoms, 15 bands, 71 irreducible k-points): 3 s on 4 vCPUs (AMD EPYC).", "Together these used 12 vCPU-minutes."]}}